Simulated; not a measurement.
{"formula": "MgMnF5", "space_group": "P-1", "property": "refractive index and optical absorption", "method": {"name": "r²SCAN+U by independent particles, moved to HSE06's gap, without excitons, local fields, phonons or spin–orbit coupling", "program": "dft", "known_error": "We have no test on magnets, and in our tests on 54 other crystals with direct gaps over 1.2 eV, it missed the refractive index measured below the gap by 3% on average."}, "notes": ["In a magnet one shift for all transitions is crude, and those within an ion's own shell, which colour many such crystals, are missing.", "The onsets share the error of HSE06's gap. In our tests on 44 magnetic insulators of 3d metals, HSE06 missed the measured gap, mostly an edge of absorption, by 0.7 eV on average, and was usually too wide.", "Coordinates of k are in the reciprocal axes of the conventional cell.", "The remaining notes are on the crystal's structure and ground state.", "In our tests on five chlorides and bromides, the gap in r²SCAN with a U was up to 1.5 eV too narrow. We have tested no fluoride, whose gap may be several eV too narrow.", "r²SCAN+U can choose the wrong magnetic order, or give one to a crystal that really has none."], "caution": "Some of these results are doubtful; see the notes after them.", "values": {"refractive_index_at_long_wavelengths": 1.47, "electronic_permittivity": 2.16, "refractive_index_at_589_nm": 1.48, "refractive_index_at_589_nm_by_polarisation": {"at 48° from c": 1.42, "at 51° from a": 1.51, "at 44° from a": 1.52}, "birefringence_at_long_wavelengths": 0.091, "birefringence_at_589_nm": 0.097, "abbe_number": 53, "onset_of_direct_absorption_at_1_per_μm_eV": 4.05, "onset_above_band_gap_eV": 0.36, "onset_of_direct_absorption_at_10_per_μm_eV": 6.62, "direct_absorption_at_589_nm_per_μm": 0, "efficiency_of_an_ideal_solar_cell_0.5_μm_thick_by_direct_absorption_percent": 0.0}, "structure": {"cell": {"a": 5.082, "b": 5.361, "c": 7.261, "alpha": 106.23, "beta": 97.05, "gamma": 109.43}, "sites": [["Mg", "2i", 0.4671, 0.2563, 0.7787], ["Mn", "1a", 0, 0, 0], ["Mn", "1g", 0, 0.5, 0.5], ["F", "2i", 0.1342, 0.8994, 0.7337], ["F", "2i", 0.1958, 0.3894, 0.6682], ["F", "2i", 0.2588, 0.8797, 0.11], ["F", "2i", 0.3012, 0.3429, 0.0405], ["F", "2i", 0.3343, 0.6798, 0.4276]], "relaxed_in": "r²SCAN+U (U = 1.7 eV on Mn)", "starting_structure": "a calculated one from the Materials Project"}, "ground_state": {"method": "r²SCAN+U", "program": "dft", "energy_above_hull_meV_per_atom": 34, "magnetic_order": "ferrimagnetic"}, "notes_on_the_results": {"notes": ["Every transition is moved up by 1.85 eV, which makes the least direct gap 3.95 eV, as in HSE06. The band gap in HSE06 is 3.69 eV, and without a phonon or the flip of a spin nothing is absorbed between the two.", "The transition across r²SCAN+U's least direct gap, at the zone-boundary point k = (0.5, −0.5, 0), is forbidden or nearly so: its Kane energy 2|p|²/m is under 0.01 eV. No transition at that point up to 3.0 eV higher has a mean Kane energy of 1 eV.", "Some polarisation reaches 1 per μm at 3.99 eV, but from 4.64 to 5.60 eV none does, and only at 6.02 eV do they all. The first polarisation lies at 43° from b and the last at 42° from c, 79° apart. In between, the strongest absorption falls back to 0.00 per μm, at 4.86 eV.", "Up to 11 eV, the mean ε₂, smoothed, has peaks of 0.78 at 7.5 eV and 2.6 at 8.6 eV.", "A weaker band lies below the main absorption, and the onset at 1 per μm may be either's.", "The remaining notes are on the crystal's structure and ground state.", "Learned potentials relaxed some other structures of this formula and put them higher, and DFT didn't calculate them, so one may still be lower.", "Its opposed Mn moments are equal, as in an antiferromagnet, and it counts as ferrimagnetic only because no symmetry relates their sites."]}, "run_times": {"this_property": ["HSE06 single point with band energies (14 atoms, 48 k-points, bands at 4 k-points, spin-polarised): 33 s on 16 vCPUs (AMD EPYC).", "r²SCAN+U single point with independent-particle optics, 2 runs (14 atoms, 240 k-points, spin-polarised): 50 s (1 k-point for the optics, 30 empty bands) and 8.3 min (50 empty bands) on 16 vCPUs (AMD EPYC).", "Together these used 2.6 vCPU-hours."]}}